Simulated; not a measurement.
{"formula": "LiCoC4O4", "space_group": "P-43m", "property": "band gap", "method": {"name": "HSE06, without phonons or spin–orbit coupling, but for the values that name the coupling", "program": "dft", "known_error": "In our tests on eight compounds of Cr, Fe, Co or Ni without moments, HSE06's gap was always wider than the measured one, by 0.5 to 2.3 eV, about as much as it lay above plain r²SCAN's."}, "notes": ["If this gap lies between the filled and the empty d levels of Co, HSE06 may overstate it, since in pyrite it sets such levels over 1 eV farther apart than GW does (Zhang and Jiang, 2021, Front. Chem. 9, 747972)."], "structure": {"cell": {"a": 5.56}, "sites": [["Li", "1a", 0, 0, 0], ["Co", "1b", 0.5, 0.5, 0.5], ["C", "4e", 0.3202, 0.3202, 0.3202], ["O", "4e", 0.1994, 0.1994, 0.1994]], "relaxed_in": "r²SCAN", "starting_structure": "a calculated one from the Materials Project"}, "values": {"band_gap_eV": 5.39, "gap_type": "direct", "valence_top_at": "X", "conduction_bottom_at": "X", "least_direct_gap_eV": 5.39, "band_gap_with_spin_orbit_eV": 5.37}, "ground_state": {"method": "r²SCAN", "program": "dft", "energy_above_hull_meV_per_atom": 338, "band_gap_eV": 4.43, "magnetic_order": "none"}, "notes_on_the_results": {"notes": ["The gap with spin–orbit coupling is HSE06's, less the 0.02 eV that the coupling takes from the gap in r²SCAN on this structure."]}, "run_times": {"this_property": ["HSE06 single point (10 atoms, 32 k-points): 7 s on 16 vCPUs (AMD EPYC).", "r²SCAN+SOC single point with band energies (10 atoms, 54 k-points, with a search for the band edges over many further k-points): 12 s on 16 vCPUs (AMD EPYC).", "Together these used 5.1 vCPU-minutes.", "Of these, the runs added for a study of the band edges with spin–orbit coupling (methods run: r²SCAN+SOC) used 3.2 vCPU-minutes.", "A calculation may also rest on runs that weren't added for it."]}}